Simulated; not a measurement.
{"formula": "Tb2Pd2Sn", "space_group": "P4/mbm", "property": "Bader charges", "method": {"name": "r²SCAN, with Bader's analysis of the density", "program": "our DFT code", "known_error": "In our tests on ten compounds of lanthanides with 4f in the core, our DFT code's charge on the lanthanide was 0.03 to 0.08 e higher than VASP's, and no other element's differed by more."}, "notes": ["A Bader charge is not an oxidation state: in a salt it's usually smaller, and in an alloy it also counts how the atoms share the space.", "Our own script averages the atoms' charges, and gives any maximum of the density on a bond between two like atoms of a non-metal or metalloid to those atoms.", "Electrons between the atoms, as in an electride, count as an atom's unless the density has a maximum there.", "The values leave out spin–orbit coupling.", "The remaining notes are on the crystal's structure and ground state.", "Tb is calculated as trivalent, with its 4f electrons held in the core, so their moment and levels are left out. Its PAW file is pslibrary's, regenerated with an added f projector that was set by agreement with VASP.", "The ground state's values with spin–orbit coupling are our DFT code's without it, plus the changes that VASP finds in r²SCAN, since our DFT code can't add it with our PAW files that hold 4f electrons in the core."], "caution": "The crystal's structure or ground state is in some doubt; see the notes after the results.", "values": {"mean_charges_e": {"Tb": 1.57, "Pd": -1.24, "Sn": -0.65}, "mean_basin_volumes_Å3": {"Tb": 17.0, "Pd": 23.4, "Sn": 28.9}}, "structure": {"cell": {"a": 7.675, "c": 3.72}, "sites": [["Tb", "4g", 0.1748, 0.6748, 0], ["Pd", "4h", 0.3728, 0.8728, 0.5], ["Sn", "2b", 0, 0, 0.5]], "relaxed_in": "r²SCAN", "starting_structure": "a calculated one from the Open Quantum Materials Database"}, "ground_state": {"method": "r²SCAN", "program": "our DFT code", "energy_above_hull_meV_per_atom": 0, "magnetic_order_without_4f_moments": "none"}, "notes_on_the_results": {"notes": ["The remaining notes are on the crystal's structure and ground state.", "Learned potentials relaxed some other structures of this formula and put them higher, and DFT didn't calculate them, so one may still be lower."]}, "run_times": {"this_property": ["Our DFT code, r²SCAN single point with Bader charges (10 atoms, 400 k-points): 25 s on 4 vCPUs (AMD EPYC)."]}}